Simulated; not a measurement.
{"formula": "InGeIrO6", "space_group": "P-31c", "property": "effective masses", "method": {"name": "r²SCAN without spin–orbit coupling or phonons, as the bare bands' conductivity masses, averaged over each edge's carriers at 300 K", "program": "The DFT code and BoltzTraP2 26.3.1", "known_error": "We have no test on magnets, whose masses depend strongly on the functional."}, "notes": ["A carrier's mass is the harmonic mean over directions.", "The distance to the next band is the least at one k-point, among the states within 0.1 eV of the edge.", "The moments are held in their order, which a real crystal may have lost at 300 K. Another order, even of nearly the same energy, can halve or double a heavy mass.", "Coordinates of k are in the reciprocal axes of the conventional cell.", "The remaining notes are on the crystal's structure and ground state.", "With spin–orbit coupling a gap in r²SCAN is usually too narrow, so it needn't be nearer the real one than the gap without.", "The magnetic orders were compared without spin–orbit coupling, which is strong on Ir, and can change which is lowest.", "r²SCAN can choose the wrong magnetic order, or give one to a crystal that really has none."], "caution": "Some of these results are doubtful; see the notes after them.", "structure": {"cell": {"a": 5.054, "c": 9.058}, "sites": [["In", "2b", 0, 0, 0], ["Ge", "2c", "1/3", "2/3", 0.25], ["Ir", "2d", "2/3", "1/3", 0.25], ["O", "12i", 0.0095, 0.3615, 0.1367]], "relaxed_in": "r²SCAN", "starting_structure": "a calculated one from the Alexandria database"}, "values": {"electron_mass_mₑ": 1.3, "electron_masses_by_direction_mₑ": {"in the ab plane": 0.88, "along c": 41}, "electron_density_of_states_mass_mₑ": 6.1, "effective_density_of_conduction_states_at_300_K_per_cm3": 3.8e+20, "conduction_bottom_at": "near k = (0.15, 0.15, 0.08)", "distance_to_the_next_conduction_band_of_its_spin_eV": 0.1, "hole_mass_mₑ": 1.1, "hole_masses_by_direction_mₑ": {"in the ab plane": 0.72, "along c": 19}, "hole_density_of_states_mass_mₑ": 5.2, "effective_density_of_valence_states_at_300_K_per_cm3": 3e+20, "valence_top_at": "near k = (0.33, 0.33, 0.26)", "distance_to_the_next_valence_band_of_its_spin_eV": 0.37}, "ground_state": {"method": "r²SCAN", "program": "dft", "energy_above_hull_meV_per_atom": 37, "magnetic_order": "antiferromagnetic"}, "notes_on_the_results": {"notes": ["Spin–orbit coupling, which is left out, takes much of r²SCAN's gap, so the real masses may be far from these, and even several times lighter.", "HSE06 puts the conduction bottom near k = (0.08, 0.08, 0.12), so the electrons' masses may differ from these.", "HSE06 puts the valence top near k = (0.08, 0.08, 0.12), so the holes' masses may differ from these.", "The real crystal may be a metal, without these band edges.", "The remaining notes are on the crystal's structure and ground state.", "Without a U, the gap in r²SCAN of a compound with moments on an open d shell can be several times too narrow.", "By the formula's charges, its Ir has four 5d electrons, and in an octahedron spin–orbit coupling usually leaves such an ion with no moment (J = 0). So the real crystal may well have no moments on Ir, and no order of them. In our tests K₂OsBr₆ and Ba₂YIrO₆ kept their moments even with the coupling, though both are really non-magnetic (Warzanowski et al., doi:10.1103/PhysRevB.108.125120, 2023; and Hammerath et al., arXiv:1707.06027, 2017)."]}, "run_times": {"this_property": ["r²SCAN single point with band energies, 6 runs (18 atoms, 600 k-points, spin-polarised): from 26 s (bands at 40 k-points) to 89 s (bands at 320 k-points) on 16 vCPUs (AMD EPYC), summing to 5.5 min.", "BoltzTraP2, band interpolation and Boltzmann transport (18 atoms, 8 bands, 476 irreducible k-points): 8 s on 4 vCPUs (Intel Xeon).", "Together these used 88 vCPU-minutes."]}}